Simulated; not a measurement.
{"material": "amorphous Ge₃₄As₂₉Se₃₇", "nominal_atomic_percent": {"As": 29.0, "Ge": 34.0, "Se": 37.0}, "how_its_cells_were_made": "A learned potential (a NEP) cooled 6 melts of about 100 atoms (starting temperature 1200 K) at 0.7 K/ps, under 0.3 GPa, and another, PET-MAD, annealed them. VASP, in r²SCAN+rVV10 without spin, then relaxed each glass's atoms and volume at 0 K. The melts were cooled under a load, which was chosen to bring six trial glasses near their measured densities. So fast a quench leaves more disorder than a real glass has, and the composition may really crystallise or unmix.", "cell": "Number 5 of 6. One cell's values scatter about the glass's.", "atoms_in_the_cell": {"As": 28, "Ge": 33, "Se": 36}, "structure": {"method": "A learned potential's quench, last relaxed in r²SCAN+rVV10 by our DFT code.", "cubic_cell_side_angstrom": 13.744, "positions_angstrom": {"As": [[4.1, 11.79, 9.35], [6.77, 8.6, 4.86], [4.88, 0.92, 4.28], [4.29, 0.55, 13.72], [9.56, 5.38, 12.49], [7.75, 9.99, 1.52], [1.69, 8.29, 0.66], [6.33, 2.97, 12.75], [4.35, 12.41, 1.61], [1.88, 12.34, 2.19], [2.27, 13.73, 12.33], [11.39, 12.54, 8.87], [3.4, 4.42, 13.24], [1.54, 11.71, 13.56], [9.65, 8.57, 0.59], [5.85, 5.07, 10.03], [5.68, 4.9, 0.42], [1.55, 1.05, 2.16], [1.09, 1.73, 13.58], [11.27, 2.83, 11.84], [9.92, 12.81, 10.91], [12.3, 8.21, 7.14], [8.43, 12.24, 0.72], [3.83, 10.74, 13.62], [5.36, 3.55, 2.44], [5.82, 7.47, 2.87], [2.21, 5.08, 9.45], [11.94, 12.5, 12.29]], "Ge": [[12.73, 3.63, 10.03], [10.89, 12.33, 0.81], [3.4, 9.7, 6.57], [3.85, 3.93, 6.03], [1.68, 11.37, 9.16], [8.81, 7.24, 4.82], [1.84, 5.81, 0.89], [10.1, 13.23, 4.83], [12.19, 9.81, 9.15], [6.91, 1.3, 7.95], [4.19, 3.89, 8.53], [13.05, 1.25, 3.17], [9.49, 1.69, 10.53], [8.97, 10.83, 12.33], [9.89, 7.92, 6.95], [3.46, 7.47, 3.67], [7.55, 2.43, 2.57], [8.04, 3.9, 11.05], [10.73, 1.22, 8.36], [10.37, 6.67, 10.6], [12.42, 5.04, 2.44], [5.1, 11.42, 11.6], [4.56, 13.02, 6.12], [12.51, 1.07, 13.01], [2.83, 0.53, 7.65], [10.38, 11.51, 6.72], [8.9, 6.46, 8.68], [4.16, 8.26, 0.11], [5.72, 5.27, 4.22], [10.09, 7.23, 2.7], [3.74, 5.82, 11.23], [13.22, 10.05, 13.32], [9.57, 3.29, 3.95]], "Se": [[1.86, 9.09, 2.91], [13.46, 4.8, 0.34], [6.94, 0.17, 3.32], [6.58, 12.74, 7.29], [1.26, 3.27, 10.67], [3.58, 8.15, 11.46], [8.2, 2.12, 0.24], [12.64, 13.57, 4.95], [1.31, 10.68, 6.91], [13.04, 3.48, 4.11], [5.91, 2.45, 5.83], [12.57, 6.01, 9.97], [12.45, 7.23, 3.3], [8.94, 4.13, 8.61], [2.08, 2.18, 6.13], [12.44, 2.79, 7.84], [6.01, 13.5, 12.25], [11.26, 1.08, 1.45], [6.55, 6.99, 8.83], [0.82, 13.58, 8.9], [11.99, 10.08, 5.65], [4.77, 9.68, 8.48], [8.09, 4.96, 5.15], [12.37, 10.9, 1.9], [8.2, 10.31, 3.84], [8.74, 9.95, 7.52], [8.01, 7.07, 13.37], [3.28, 7.4, 6.05], [6.93, 9.98, 11.29], [4.26, 11.03, 4.8], [4.32, 1.6, 9.29], [2.32, 5.39, 3.18], [0.61, 9.73, 10.45], [10.86, 8.95, 11.02], [10.05, 4.86, 1.95], [9.33, 1.31, 6.4]]}}, "density": {"method": "The volume that VASP's r²SCAN+rVV10 gave after the learned potential's quench.", "known_error": "It was about 4% under the measured density in 32 chalcogenide glasses and films.", "g_per_cm3": 4.69}, "thermal_conductivity": {"method": "Calculated by the harmonic theory of Allen and Feldman, in r²SCAN+rVV10 without spin, by our plane-wave PAW DFT code. That relaxed the cell's atoms again at its volume, to 0.003 eV/Å, and found its force constants by perturbation theory, at 300 eV and Γ. They were interpolated to 4×4×4 wavevectors. The long-ranged forces of the Born charges are left out in this cell, where the filled and empty levels at that k-point, which may be a defect's, lie within 0.5 eV, and the levels there are smeared by 0.05 eV. A mode's diffusivity sums its couplings to the others by the heat flux, and we gave that sum's delta function a Gaussian's standard deviation of 0.44 meV, which is four spacings of the lower half of the modes. The modes have Bose–Einstein statistics, and the structure is frozen at every temperature. Anharmonicity, the long free paths of sound waves, any electrons' heat and a film's interfaces are left out.", "known_error": "It usually reads low, and it failed its check on changes. For about 35 chalcogenide glasses and films at room temperature, it gave a median of about 0.75 of the measured value, and 0.6 to 1.15 for eight in ten. Most bulk selenides read about 0.7, as did Ge₂Sb₂Te₅, the best-measured film, while one laboratory's films and two Te-rich glasses mostly read high. It followed the changes among bulk Ge–Ga–Se glasses, but among like tellurides it did worse than assuming none. Other temperatures are unchecked, and many such glasses soften or crystallise below 600 K.", "at_300_k_w_per_m_k": 0.182, "along_x_y_and_z_at_300_k_w_per_m_k": [0.177, 0.199, 0.17], "by_temperature_w_per_m_k": {"100 K": 0.163, "150 K": 0.174, "200 K": 0.179, "250 K": 0.181, "300 K": 0.182, "400 K": 0.184, "500 K": 0.184, "600 K": 0.185}}, "run_times": ["r²SCAN+rVV10 relaxation, perturbation theory and Allen–Feldman sums in our DFT code (97 atoms): 760 s on 16 vCPUs (AMD EPYC)."]}